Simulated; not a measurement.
{"formula": "H3PO4", "space_group": "P2_1/c", "property": "band gap under pressure", "method": {"name": "r²SCAN+rVV10, from cells of slightly less and more volume with the shape and atoms relaxed, at 0 K", "program": "dft", "known_error": "In our tests of r²SCAN on nine mostly stiff crystals without moments, the gap's dE/d ln V was on average 1.0 eV from the measured one and its dE/dP 7 meV per GPa, though a soft crystal's error per GPa can be many times that."}, "notes": ["Its molecules, chains or layers are only weakly bound to one another, so the modulus, and any slope per GPa, is rough.", "The remaining notes are on the crystal's structure and ground state.", "In a crystal of molecules, the gap in r²SCAN+rVV10 was typically 35 to 45% narrower than by G₀W₀ in our tests."], "structure": {"cell": {"a": 5.626, "b": 4.752, "c": 11.34, "beta": 94.64}, "sites": [["H", "4e", 0.0297, 0.1471, 0.3235], ["H", "4e", 0.226, 0.0607, 0.962], ["H", "4e", 0.355, 0.0174, 0.6731], ["P", "4e", 0.2936, 0.6857, 0.8628], ["O", "4e", 0.1841, 0.113, 0.3747], ["O", "4e", 0.2098, 0.6799, 0.2467], ["O", "4e", 0.2231, 0.6442, 0.4722], ["O", "4e", 0.4321, 0.155, 0.6196]], "relaxed_in": "r²SCAN+rVV10", "starting_structure": "a calculated one from the Materials Project"}, "values": {"gap_slope_with_pressure_meV_per_GPa": 89.6, "gap_slope_with_log_volume_eV": -1.67, "least_direct_gap_slope_with_log_volume_eV": -1.67, "hydrostatic_bulk_modulus_GPa": 18.6}, "ground_state": {"method": "r²SCAN+rVV10", "program": "dft", "energy_above_hull_meV_per_atom": 0, "band_gap_eV": 6.66, "magnetic_order": "none"}, "notes_on_the_results": {"notes": ["With 2% less and more volume (steps of 0.02 in ln V), and the shape and atoms relaxed, the pressure changes by +0.39 and −0.35 GPa, which is a bulk modulus of 18.6 GPa. Each 1% of volume changes a by 0.45%, b by 0.15% and c by 0.42%, and the angles too.", "The r²SCAN+rVV10 gap changes by +34 meV when squeezed and by −32 meV when stretched, so dE/d ln V is −1.67 eV and dE/dP is 89.6 meV per GPa.", "The gap stays direct, so the least direct gap has nearly the same slope."]}, "run_times": {"this_property": ["r²SCAN+rVV10 relaxation in a fixed cell, 9 runs (32 atoms, 128 k-points): from 7 s (2 steps) to 56 s (7 steps) on 16 vCPUs, summing to 3.2 min.", "r²SCAN+rVV10 single point with band energies, 3 runs (32 atoms, 32 k-points): from 5 s (bands at 43 k-points) to 11 s (bands at 40 k-points) on 16 vCPUs, summing to 22 s.", "Together these used 57 vCPU-minutes."]}}